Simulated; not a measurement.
{"formula": "Sr5In2Bi6", "space_group": "Pbam", "property": "core-level shift in X-ray photoemission", "of": {"line": "Sr 3d", "reference": "strontium, in space group 225"}, "method": {"name": "r²SCAN without spin–orbit coupling, with a core electron lifted to the Fermi level on one atom in a supercell of 104 atoms, and the valence electrons relaxed (ΔSCF). Our own script subtracts the reference crystal's result", "program": "VASP 6.6.1", "known_error": "In our tests on 43 lines of metals it missed the measured shifts by 0.3 eV on average, and Pd's and Pt's in intermetallics were about 0.6 too high."}, "notes": ["The sites of Sr are numbered as the structure lists them, and a value without a site is the mean over its atoms.", "A positive shift is a higher binding energy than the reference's. The initial-state part is from the level's depth in the ground state, and the screening part is positive where the hole is screened less well than in the reference. Satellites, vibrations and surfaces are left out.", "The level's depth is from the crystal's own cell, and the screening part from two runs of the supercell with the same settings, with the hole and without. There the hole's atom is a species of its own, and the others may have softer PAW files.", "The reference was calculated at its measured structure."], "values": {"binding_energy_from_the_fermi_level_eV": 133.46, "binding_energy_shift_eV": -0.74, "initial_state_part_eV": -1.05, "screening_part_eV": 0.31, "binding_energy_from_the_fermi_level_by_site_eV": {"Sr1": 133.3, "Sr2": 133.63, "Sr3": 133.37}, "binding_energy_shift_by_site_eV": {"Sr1": -0.9, "Sr2": -0.57, "Sr3": -0.83}, "initial_state_part_by_site_eV": {"Sr1": -1.05, "Sr2": -0.91, "Sr3": -1.2}, "screening_part_by_site_eV": {"Sr1": 0.15, "Sr2": 0.34, "Sr3": 0.37}, "counted_from": "the Fermi level", "reference_counted_from": "the Fermi level"}, "structure": {"cell": {"a": 7.837, "b": 24.669, "c": 4.758}, "sites": [["Sr", "2a", 0, 0, 0], ["Sr", "4g", 0.0355, 0.4112, 0], ["Sr", "4g", 0.2311, 0.2448, 0], ["In", "4h", 0.1807, 0.1208, 0.5], ["Bi", "4g", 0.0386, 0.8642, 0], ["Bi", "4h", 0.0077, 0.6882, 0.5], ["Bi", "4h", 0.1956, 0.5024, 0.5]], "relaxed_in": "r²SCAN+rVV10", "starting_structure": "a calculated one from the Materials Project"}, "ground_state": {"method": "r²SCAN+rVV10", "program": "our DFT code", "energy_above_hull_meV_per_atom": 0, "magnetic_order": "none"}, "run_times": {"this_property": ["VASP, r²SCAN ground state with its core levels, 2 runs: 19 s (1 atom, 16×16×16 k-mesh) and 31 min (26 atoms, 120 k-points) on 16 vCPUs (AMD EPYC).", "VASP, r²SCAN ΔSCF core-level binding energy from a ground state and a core-hole run, 4 runs: from 13 min (27 atoms, 16 k-points) to 48 min (104 atoms, 8 k-points) on 16 vCPUs, summing to 2.5 h.", "Together these used 49 vCPU-hours.", "Its runs, timed or not, include those on its reference."]}}